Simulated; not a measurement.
{"formula": "Na2Cu2ZrS4", "space_group": "C2/m", "property": "point defect", "of": {"defect": "Cu on Zr's site"}, "method": {"name": "HSE06 supercell at one k-point, with the atoms held where r²SCAN left them after a search in PBEsol, and corrected for its size", "program": "VASP 6.6.1, with our DFT code for the band gap and the permittivities, and pydefect 0.10.1 for the correction"}, "notes": ["Each charge's spin was chosen at a k-point that splits degenerate levels, and in PBEsol unless another came close there, so a higher one may be the true one. Only the nearest neighbours are listed, so longer bonds may be left out.", "The remaining notes are on the crystal's structure and ground state.", "r²SCAN puts Cu's and Ag's filled d levels too high, so such a compound's gap is typically 0.6 to 1.1 eV too narrow, and can close."], "caution": "Some of these results are doubtful; see the notes after them.", "values": {"host_band_gap_eV": 0.73, "stable_charges": null, "transition_levels": [{"charges": "0/-1", "above_valence_band_eV": null, "below_conduction_band_eV": null}, {"charges": "-1/-2", "above_valence_band_eV": null, "below_conduction_band_eV": null}, {"charges": "-2/-3", "above_valence_band_eV": null, "below_conduction_band_eV": null}]}, "structure": {"cell": {"a": 13.676, "b": 3.728, "c": 7.068, "beta": 112.45}, "sites": [["Na", "4i", 0.138, 0, 0.5591], ["Cu", "4i", 0.32, 0, 0.0116], ["Zr", "2a", 0, 0, 0], ["S", "4i", 0.2045, 0, 0.2008], ["S", "4i", 0.4891, 0, 0.2469]], "relaxed_in": "r²SCAN", "starting_structure": "a calculated one from the Materials Project"}, "ground_state": {"method": "r²SCAN", "program": "our DFT code", "energy_above_hull_meV_per_atom": 1, "magnetic_order": "none"}, "notes_on_the_results": {"notes": ["Charges from −1 to −3 were calculated, in a supercell of 54 atoms whose images lie 9.5 Å apart. There, at one mean-value k-point, away from Γ, VASP relaxed eleven defect structures with PBEsol, and then, with r²SCAN, the best at each charge that the defect held. A relaxation stops, often at its first step in the second functional, once it is predicted to gain under 4 meV more in the first or 8 meV in the second, and that gain is counted. One that runs out of steps may have up to 50 meV left. The size correction (after Kumagai and Oba) uses a static permittivity of 12 to 33 by axis, from our DFT code's perturbation theory with r²SCAN. That functional gives this crystal a direct gap of only 0.11 eV, so the permittivity is a rough one, from a coarse k-mesh that avoids the points of high symmetry.", "VASP then ran HSE06 on three of the defect's structures and on the perfect cell, with the atoms held. Those are the states that were stable in r²SCAN or might become so, with any other spin that lay lowest in PBEsol but that neither of the two could hold, and the hybrid hasn't tested any other charge. The valence-band top is the perfect cell's highest level, moved by r²SCAN's step from its k-point to the true top, and the gap of 0.7 eV is HSE06's by our DFT code.", "The study in r²SCAN has these doubts. A separate search, for the crystal's doping limits, found this defect lower, with a formation energy at the valence-band top of 2.04 eV at a charge of −2. So which charges are stable isn't settled, nor is any level or energy that this undercuts. The hybrid ran only on its structures, so a level beside a charge of 0, −1, −2 and −3 isn't settled here either.", "A carrier is widely spread in the hybrid. In so small a cell its exchange with itself and the size correction then make its level too deep, so that isn't settled. In our tests such acceptors came out 0.15 to 0.35 eV deeper than measured.", "As the Fermi level rises through the gap, the defect's charge seems to go from 0 to −1, then −2, then −3. (0/−1) isn't settled: at a charge of 0, its hole might trap itself in so polar a crystal, and no distortion that would trap it was calculated. (−1/−2) isn't settled, and came out 0.14 eV above the valence-band top and 0.59 eV below the conduction-band bottom. (−2/−3) isn't settled, and came out 0.62 eV above the valence-band top and 0.11 eV below the conduction-band bottom. It isn't known whether the defect can turn positive.", "Counting from the valence-band top, the study from r²SCAN's energies, in the same gap, has (0/−1) not settled; (−1/−2) at 0.02 eV; (−2/−3) at 0.40 eV. Not all of that study's levels are settled.", "At a charge of −3, it has 3 S at 2.24 to 2.30 Å and 2 Cu at 2.50 to 3.12 Å, where Zr had 6 S at 2.60 Å and 4 Cu at 3.11 Å (of which 2 Cu are now 3.42 to 4.02 Å away and 3 S are now 3.45 to 3.57 Å away), and lies 1.0 Å off the site. At a charge of −2, with one unpaired electron and 67% of the atoms' spin on three S and three Cu, it has 3 S at 2.23 to 2.30 Å and 2 Cu at 2.51 to 3.08 Å, where Zr had 6 S at 2.60 Å and 4 Cu at 3.11 Å (of which 2 Cu are now 3.42 to 3.98 Å away and 3 S are now 3.43 to 3.56 Å away), and lies 1.0 Å off the site. At a charge of −1, it has 4 S at 2.28 to 2.57 Å and 2 Cu at 2.79 Å, where Zr had 6 S at 2.60 Å and 4 Cu at 3.11 Å (of which 2 Cu are now 3.61 Å away and 2 S are now 3.40 Å away), and lies 0.7 Å off the site.", "At a charge of −1 a carrier has a wide orbital, which in so small a cell gains up to 0.13 eV too much by exchange with itself, so it may be bound that much less.", "Where Cu has a partly filled d or f shell, its levels are less sure, since its structures and spins come from semilocal functionals, and a hybrid too can misplace such a shell. That near the conduction-band bottom, and at so high a charge, (−2/−3) may not lie in the gap at all, given the error of the correction for the cell's size. Not every starting structure settled in the search for a distortion that traps a hole at a charge of −3, so a lower state at a charge of −2 may have been missed.", "In r²SCAN another spin lay about as low at a charge of −1. The hybrid may not have been run with that spin, so such a charge may be more stable than it seems here."], "on_the_method": {"known_error": "This sort of defect wasn't checked systematically, but donors' levels deeper than 0.1 eV were 0.3 eV from measured ones on average, and anion vacancies' 0.5 eV."}}, "run_times": {"this_property": ["Our DFT code, r²SCAN single point (9 atoms, 60 k-points): 8 s on 4 vCPUs (Intel Xeon).", "Our DFT code, HSE06 single point with band energies, 2 runs (9 atoms, 108 k-points): 36 s (bands at 1 k-point) and 93 s (bands at 5 k-points) on 16 vCPUs.", "Our DFT code, HSE06 single point (9 atoms, 108 k-points): 43 s on 16 vCPUs (Intel Xeon).", "Our DFT code, r²SCAN single point with band energies (9 atoms, 108 k-points, bands at 4 k-points): 11 s on 4 vCPUs (Intel Xeon).", "Our DFT code, r²SCAN DFPT permittivity and Born charges with their ground state (9 atoms, 60 k-points): 48 s on 16 vCPUs (AMD EPYC).", "Our DFT code, r²SCAN DFPT Γ-point phonons with their ground state (9 atoms, 60 k-points): 7.0 min on 16 vCPUs (Intel Xeon).", "pydefect, finite-size charge corrections, 18 runs: 2 to 4 s each on 4 vCPUs, summing to 55 s.", "Its runs, timed or not, include those on the perfect crystal, and the semilocal search for the defect's structures."]}}